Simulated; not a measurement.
{"formula": "HfTiCSe", "space_group": "P6_3mc", "property": "electric field gradients and quadrupole couplings", "method": {"name": "r²SCAN", "program": "dft", "known_error": "In our tests on 74 crystals, 83 quadrupole couplings of various elements lay typically 10% from the measured ones, and within 25% four times in five, though small ones can be far off."}, "notes": ["The gradients are for atoms at rest. Vzz is the tensor's principal value of largest size. A coupling is the size of eQVzz/h, for the isotope's tabulated quadrupole moment Q (Stone, IAEA, INDC(NDS)-0833, 2021).", "Spin–orbit coupling is left out, which can move the gradients at and beside Hf. In our tests it moved some heavy elements' by next to nothing, and Bi's in Bi₂Se₃ by over half."], "caution": "Some of these results are doubtful; see the notes after them.", "values": {"sites": {"Hf": {"Vzz_1e21_V_per_m2": 6.1, "asymmetry": 0.0, "isotope": "177Hf", "quadrupole_coupling_size_MHz": 497, "highest_NQR_line_MHz": 107}, "Ti": {"Vzz_1e21_V_per_m2": 0.86, "asymmetry": 0.0, "Vzz_axis": "along c", "isotope": "49Ti", "quadrupole_coupling_size_MHz": 5.15, "highest_NQR_line_MHz": 1.1}, "C": {"Vzz_1e21_V_per_m2": 0.29, "asymmetry": 0.0}, "Se": {"Vzz_1e21_V_per_m2": 7.57, "asymmetry": 0.0}}}, "structure": {"cell": {"a": 3.362, "c": 12.003}, "sites": [["Hf", "2b", "1/3", "2/3", 0], ["Ti", "2b", "1/3", "2/3", 0.3121], ["C", "2a", 0, 0, 0.401], ["Se", "2b", "1/3", "2/3", 0.6618]], "relaxed_in": "r²SCAN", "starting_structure": "a calculated one from the Open Quantum Materials Database"}, "ground_state": {"method": "r²SCAN", "program": "dft", "energy_above_hull_meV_per_atom": 12, "magnetic_order": "none"}, "notes_on_the_results": {"notes": ["At Hf, C and Se, a coarser mesh of k-points may change the gradient by up to a quarter, or by 0.04 × 10²¹ V/m² where it is small."]}, "run_times": {"this_property": ["r²SCAN single point with electric field gradients (8 atoms, 4,032 k-points): 22 s on 16 vCPUs (AMD EPYC).", "r²SCAN single point with electric field gradients (8 atoms, 2,166 k-points): 46 s on 4 vCPUs (AMD EPYC).", "Together these used 8.9 vCPU-minutes."]}}